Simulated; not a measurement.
{"step": "Hf(HCl)(NH2)* → Hf(NH2)* + HCl*", "face": "HfN(100)", "about": "Part of a network of reactions for the thermal atomic layer deposition of HfN on itself. The slab was cut from the crystal at rev-vdW-DF2's lattice (a = 4.529 Å), and is 6.9 Å thick, with its lowest 50% of atoms held and Hf and N outermost. In rev-vdW-DF2 it had the lowest surface energy of 6 endings with the film's own formula, of 6 low-index faces that aren't polar, each in its smallest cell. In rev-vdW-DF2's tests of this slab with Cl, CO and an adatom, a finer k-mesh than the energies' moved an energy of adsorption by up to 0.02 eV (1.1%), a wider cell (where the site was the same) by 0.01 eV (0.6%), and more held layers by 0.07 eV (3.0%), where the percentages are of those energies' mean size. Its low work function can bring the program's warning of density in the vacuum, but 7.5 Å more vacuum moved the energies of NH₃, NH₂ and Br by at most 0.001 eV (0.1% of their binding). Vibrations are taken on a rigid slab, so by the reduced mass the stretch of a bond to one of its N, other than H's, can be a quarter or more too low.", "method": "Plane-wave PAW DFT in our DFT code. rev-vdW-DF2 made the structures and vibrations, from starts that learned potentials proposed, and r²SCAN+rVV10, optB88-vdW and RPBE are single points on those structures. optB88-vdW is close kin to rev-vdW-DF2, so their agreement shows little, and RPBE has no dispersion, so it binds large fragments too weakly. A star marks what is adsorbed. Each fragment is alone in its cell on a clean face, where a film that grows is crowded and rough. Energies are electronic, with no zero-point energy unless they say so. The slab is Hf40N40, with its lowest 40 atoms held, in a cell of 1.03 nm² by 25 Å, with a dipole correction. Its k-mesh is 2×2 shifted for structures and 3×3 for energies, which are extrapolated from a Gaussian smearing of 0.2 eV. Each energy had a search for lower electronic states. rev-vdW-DF2's also tested for a magnet, and the other methods have spin only where it found one. Wavenumbers are with the slab held still, so by the reduced mass the stretch of a bond to one of its atoms is too low, by up to about half where that atom is much the lighter. Reactants and products are each at their lowest found, and apart, from runs that aren't among those timed here. Atoms count as bonded within 1.22 times the sum of their covalent radii plus 0.1 Å, and hollows of different stacking aren't told apart.", "search": "The learned potential PET-MAD began 18 scans and 40 guesses with the bonds half made, and refined the lowest, which it also tried at 24 other places. Another learned potential climbed from 32 copies of the lowest tops. DFT tried 1 of the lowest paths, and a lower one may exist. Moves between sites and conformers are taken to be faster than the step. One calculator jumped between all these structures, which is the likely cause of any warning on its trajectory's energy.", "known_errors": ["Against 15 barriers of small molecules on Ru, Rh, Ir and NiAl, derived from measurements (three are those of functionals that match molecular beams, one of them RPBE), the mean absolute error was 0.41 eV (46% of the mean size) in rev-vdW-DF2, 0.50 (55%) in r²SCAN+rVV10, 0.35 (39%) in optB88-vdW and 0.16 (18%) in RPBE. On average rev-vdW-DF2 put the 7 from the gas 0.56 eV (77%) too low, the 5 splittings on the surface 0.29 eV (31%) too low and the 3 recombinations 0.28 eV (22%) too high. In rev-vdW-DF2, 29 differences between them of over 0.2 eV (0.87 on average) were 58% off, and 86% had the right sign. So rev-vdW-DF2 missed our pass mark (0.2 eV and 25%, with differences under 50% off and 85% right in sign). RPBE met it. Trends between faces are barely tested. No measured case had a halogen, a precursor or a large ligand, or was on Mo or a silicide.", "In all 26 whole reactions that were checked against tabulated enthalpies (of metal halides, carbonyls and RuO₄), all four methods put the way from the gaseous precursor to the film too far uphill, by a mean 1.6 to 1.9 eV a molecule (47% to 57% of the mean size). Their spread doesn't show this error, and how it's shared among the steps is unknown.", "A random 162 steps were searched again on PET-MAD alone, about three times as hard and from another seed. In rev-vdW-DF2 its top was over 0.1 eV lower (about 14% of a typical barrier) in 24, and that much higher in 11. Only 10 of the lower ones were converged saddles that lead to the products, and those were at most 0.5 eV lower.", "As a test of the program alone, VASP made r²SCAN+rVV10 single points on the same structures for 1099 steps of smaller fragments without spin. Its barriers differed from our DFT code's by a mean 0.004 eV (0.6% of their mean size), and by at most 0.03."], "outcome": "On the lowest proposed path DFT couldn't converge this step's saddle, so the barrier is only an estimate, which may be too high or too low. The top is no stationary point: DFT relaxed it with its reacting coordinates held where PET-MAD's path was highest, and with springs on any other bond within the adsorbate that was about to part. ", "in_rev-vdW-DF2": {"apart": {"Hf(NH2)*": "Hf to 4 Hf and 1 N; N to 1 Hf"}, "along_the_path": {"top": {"eV_against_the_top_on_the_structures_mesh": 0.0, "parting_Hf1–Cl2_Å": 3.64, "bonded": "Hf to 4 Hf and 1 N; N to 1 Hf"}}, "at_the_top": {"bonds_to_the_slab_Å": {"Hf1–N(s)": [2.07], "Hf1–Hf(s)": [3.08, 3.1, 3.1, 3.11], "N4–Hf(s)": [2.31]}, "own_bonds_Å": {"Cl2–H3": 1.33, "Hf1–N4": 2.15, "N4–H5": 1.03, "N4–H6": 1.03}, "bader_charge_e": -0.08, "bader_charges_e": {"Hf1": 0.79, "Cl2": -0.4, "H3": 0.2, "N4": -1.35, "H5": 0.34, "H6": 0.34}, "work_function_eV": {"clean": 2.87, "with_it": 2.69}, "d_band_centre_of_the_bonded_atoms_when_clean_eV": 1.44, "moment_of_the_cell_μB": 0.6, "largest_move_of_a_slab_atom_Å": 0.13, "wavenumbers_cm-1": "54i 26 51 62 80 123 148 196 241 309 440 455 581 587 1444 2280 3292 3376", "structure_Å": "Hf1 0.00 0.00 2.03; Cl2 -2.29 2.55 3.24; H3 -2.64 3.32 4.27; N4 1.90 -0.97 2.28; H5 1.90 -1.91 2.71; H6 2.66 -0.42 2.71; Hf(s) 2.07 -1.07 -0.02; Hf(s) -1.03 -2.09 -0.04; Hf(s) 1.04 2.03 -0.04; Hf(s) -2.06 1.00 -0.06; N(s) 0.01 -0.03 -0.04"}}, "notes": ["Hf(HCl)(NH2)* has no energy, as it relaxed to Hf(NH2)Cl* + H*.", "HCl* has no energy, as it relaxed to Cl* + H*."], "run_times": ["a search for a fragment's poses with the learned potential PET-MAD (86 atoms): 586 s on 16 vCPUs (AMD EPYC).", "a search for a step's saddles with the learned potential PET-MAD (86 atoms): 1,089 s on 16 vCPUs (AMD EPYC).", "rev-vdW-DF2 search for a saddle and its ends in our DFT code, with the learned potential PET-MAD choosing the steps, 2 runs (86 atoms): 2,747 to 4,655 s each on 16 vCPUs (AMD EPYC, Intel Xeon).", "rev-vdW-DF2 relaxation of a slab in our DFT code (80 atoms): 41 s on 16 vCPUs (AMD EPYC).", "rev-vdW-DF2 single point on a slab in our DFT code, with a search for lower electronic states, 3 runs (80 to 86 atoms): 50 to 890 s each on 16 vCPUs (AMD EPYC, Intel Xeon).", "r²SCAN+rVV10 single point on a slab in our DFT code, with a search for lower electronic states, 2 runs (80 to 86 atoms): 185 to 1,128 s each on 16 vCPUs (AMD EPYC).", "optB88-vdW single point on a slab in our DFT code, with a search for lower electronic states, 2 runs (80 to 86 atoms): 68 to 925 s each on 16 vCPUs (AMD EPYC).", "RPBE single point on a slab in our DFT code, with a search for lower electronic states, 2 runs (80 to 86 atoms): 60 to 869 s each on 16 vCPUs (AMD EPYC, Intel Xeon).", "searches for saddles and their ends with a learned potential, and not DFT (86 atoms): 38 s on one shared H100.", "rev-vdW-DF2 force constants of an adsorbate by finite differences in our DFT code (86 atoms): 1,181 s on 16 vCPUs (AMD EPYC)."]}